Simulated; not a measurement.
{"material": "amorphous SiO₂/largely crystalline HfO₂ with an oxide layer of 75% Y and 25% Nb", "family": "dipole layers between amorphous silica and largely crystalline hafnia", "design": {"dopant": "Nb", "codopant": "Y", "share": 75}, "added_cations_1e14_per_cm2": {"Nb": 1.81, "Y": 5.44}, "method": "Learned potentials made this structure. NEP89 quenched the two films, and PET-MAD relaxed them, and then, with every mass set to 25 u, melted the middle of the stack at 5000 K, held it at 3200 K for 4.5 ps, cooled it to 1400 K in 9 ps and then to 100 K, and relaxed it. r²SCAN at 500 eV (PAW, Γ point, dipole correction) then relaxed it for up to 12 steps, towards 0.12 eV/Å. Atoms tagged 0 stayed where the potentials put them, and those tagged 2 moved as one body. The undoped stacks' and crystalline oxides' values were calculated beforehand in the DFT code, with the same PAW files. A threshold shift is the vacuum step of a blank, which is the same stack with a layer of HfO₂, less this stack's.", "check_against_measurements": "This method missed its check: for six elements, differences between mean shifts were 0.32 V off, where 0.25 was allowed and predicting no change gives 0.44. That supports a large change's direction, and not its size. The other quantities are unchecked. No measured shift was compared for Nb. Measured with Y alone, in other stacks: −0.14 V for 0.1 nm of its oxide, and −0.22 V for 0.7 nm (Zheng et al., IEEE Transactions on Electron Devices, 2022).", "limits": "There is no silicon channel, gate metal or fixed charge, and the layer was put at the interface by hand. The potentials have no explicit long-range electrostatics. PET-MAD's energies favour large dipoles more than r²SCAN's do, so it probably exaggerates differences between layers. The slab's free faces can set its gap. The melt's height is fixed by an assumed volume for each oxide, which the added thickness mostly repeats.", "note": "This is one small glass. Its step scatters from glass to glass by 0.6 to 1.2 V, depending on the layer, so only the mean of many is a prediction. A state's shares are as the DFT code divides it among the atoms, and another division would give other shares.", "zero_of_the_shifts": "The blank only adds HfO₂ to HfO₂, which should shift nothing, yet its vacuum step lies 0.26 ± 0.05 V from that of the stack with no layer, for an unknown cause. So the zero of these shifts is unsure by about that much, and those from the blank were mostly more negative than the measured ones.", "threshold_shift_of_all_cells_V": {"mean": -0.374, "standard_error": 0.071, "cells": 128, "mean_from_the_stack_with_no_layer": -0.109}, "r2SCAN": {"vacuum_step_hafnia_less_silica_eV": -2.038, "slab_gap_eV": 3.001, "highest_filled_state_shares": {"Si": 0.04, "O": 0.96, "Hf": 0.0, "Y": 0.01, "Nb": 0.0}, "lowest_empty_state_shares": {"Si": 0.0, "O": 0.35, "Hf": 0.08, "Y": 0.02, "Nb": 0.55}, "threshold_shift_V": 0.125, "largest_force_left_eV_per_angstrom": 0.094, "dopants": {"Nb": {"effective_coordination_number": 5.17, "oxygen_bond_angstrom": 1.955, "share_of_its_oxygens_on_Si": 0.09, "share_of_its_oxygens_on_Hf": 0.64}, "Y": {"effective_coordination_number": 5.52, "oxygen_bond_angstrom": 2.252, "share_of_its_oxygens_on_Si": 0.43, "share_of_its_oxygens_on_Hf": 0.57}}, "Si_O_Si_bridges": 40, "oxygens_on_one_Si": 16, "O_O_bonds": 0}, "structure_from_the_learned_potentials": {"cell_angstrom": [10.5, 10.5, 29.0], "elements": "Si Si O O O O Si Si O Si Si Si O O Si O O O O O Si Si Si O Si Si O O Si Si O Si O O O O O Si Si O O O O O O O O O O O Si O Si O O O Si O O O Si O O O O O O O O Si Si O O O O O O O O Hf Hf O Hf Hf O O Hf O O Hf Hf O O O Hf O O O O O O O Hf O O Hf Hf Hf Hf O O Hf Hf O O O Hf Hf O O O O O O Hf O O Hf Hf O O O O Hf O O Hf O O O Hf O Hf O O O O Y O O O Y O Y O O Nb Y Y Y O O O O Nb O", "tags": "0101000101110111110101010110000011101111000110111011010110100001100110101222221122222221122112121212111111122221122122211121221212122111112211111111111111111111111111", "positions_angstrom": [[0.085, 1.847, 6.096], [1.02, 8.199, 9.177], [5.733, 1.923, 8.758], [1.585, 3.814, 10.81], [9.48, 2.924, 5.464], [9.494, 8.159, 6.035], [8.336, 3.964, 6.091], [1.134, 10.15, 11.668], [6.788, 7.422, 5.806], [3.182, 3.816, 11.1], [6.95, 1.105, 9.393], [5.865, 8.881, 12.822], [6.843, 3.628, 5.517], [2.847, 5.413, 15.981], [4.877, 5.947, 12.409], [2.419, 10.333, 12.554], [6.386, 5.408, 12.226], [6.82, 10.22, 16.003], [8.656, 5.58, 5.987], [8.574, 4.777, 15.274], [0.212, 9.227, 6.387], [0.412, 2.754, 11.231], [4.4, 2.756, 8.363], [0.599, 1.102, 11.099], [8.275, 7.118, 6.467], [8.537, 7.022, 9.621], [1.461, 9.103, 10.429], [4.267, 8.167, 5.024], [3.259, 9.254, 5.774], [3.869, 7.798, 8.143], [1.657, 8.867, 5.663], [5.261, 3.991, 5.778], [5.029, 9.588, 14.03], [8.204, 5.54, 10.257], [3.484, 2.846, 12.302], [4.216, 2.88, 5.152], [7.488, 7.999, 10.41], [6.15, 8.888, 10.034], [7.919, 5.105, 11.828], [3.763, 3.339, 9.669], [1.594, 2.156, 5.546], [10.28, 0.24, 5.9], [2.362, 7.375, 8.57], [4.925, 8.037, 9.372], [1.287, 9.932, 17.847], [8.092, 7.309, 8.088], [8.368, 1.418, 8.744], [10.469, 9.214, 12.523], [7.108, 1.452, 10.964], [3.715, 9.208, 7.345], [7.253, 1.995, 12.46], [8.409, 1.226, 13.386], [5.203, 6.975, 5.703], [7.989, 3.528, 12.343], [8.313, 3.641, 7.672], [2.952, 1.316, 15.367], [6.998, 0.974, 16.979], [0.012, 2.103, 7.697], [10.187, 7.313, 9.723], [4.516, 6.73, 7.143], [3.172, 1.799, 5.823], [5.078, 5.465, 5.078], [3.427, 1.845, 7.434], [10.384, 1.207, 18.966], [9.805, 3.169, 10.047], [3.462, 0.288, 5.267], [4.916, 3.97, 7.39], [5.696, 9.67, 11.397], [6.632, 10.055, 9.046], [9.313, 2.744, 8.565], [3.095, 6.435, 14.762], [0.502, 9.185, 8.005], [2.224, 7.308, 18.097], [4.329, 4.261, 22.163], [1.852, 2.505, 23.921], [4.661, 6.01, 23.975], [9.911, 2.503, 23.975], [1.852, 6.008, 23.922], [2.932, 9.465, 20.275], [9.443, 5.953, 18.85], [3.218, 9.507, 22.448], [7.101, 9.509, 23.919], [5.806, 7.756, 23.549], [0.555, 4.253, 23.55], [4.329, 0.758, 22.164], [1.801, 7.758, 21.962], [0.554, 7.754, 23.549], [8.059, 4.39, 18.346], [8.266, 9.383, 20.139], [0.557, 0.754, 23.551], [8.469, 9.506, 22.448], [2.962, 6.0, 20.285], [5.618, 6.192, 19.868], [9.581, 0.755, 22.163], [4.174, 2.671, 18.6], [7.051, 7.754, 21.962], [0.696, 10.135, 15.287], [1.852, 9.506, 23.921], [0.432, 6.032, 20.226], [7.103, 6.009, 23.922], [2.682, 1.397, 17.999], [5.72, 9.595, 19.935], [6.646, 4.428, 19.828], [5.942, 1.96, 13.321], [8.026, 2.125, 16.468], [1.53, 7.846, 19.89], [1.688, 4.451, 19.968], [3.218, 6.01, 22.448], [5.804, 0.756, 23.55], [4.66, 9.506, 23.975], [7.099, 2.506, 23.92], [10.45, 7.304, 13.098], [8.312, 6.515, 15.965], [9.912, 6.004, 23.973], [1.801, 4.257, 21.965], [3.563, 7.794, 15.542], [8.468, 2.504, 22.449], [8.468, 6.005, 22.448], [4.658, 2.51, 23.976], [7.907, 0.636, 18.37], [2.748, 2.509, 20.28], [1.645, 6.766, 14.013], [9.579, 4.252, 22.164], [10.254, 7.914, 18.74], [3.218, 2.509, 22.448], [7.051, 0.756, 21.964], [8.127, 2.529, 20.177], [5.803, 4.258, 23.551], [5.403, 8.61, 15.892], [7.049, 4.258, 21.965], [8.111, 6.013, 20.363], [1.801, 0.759, 21.963], [9.58, 7.756, 22.161], [6.671, 7.847, 19.553], [7.891, 7.064, 17.952], [0.314, 2.433, 16.18], [6.575, 0.796, 19.976], [0.426, 9.625, 20.282], [4.33, 7.758, 22.161], [9.911, 9.504, 23.974], [1.829, 0.544, 19.75], [9.585, 7.717, 14.818], [9.024, 2.607, 18.346], [5.382, 8.011, 17.832], [7.402, 8.82, 13.29], [0.112, 3.085, 12.777], [3.844, 5.319, 11.329], [0.814, 8.165, 16.593], [9.305, 9.445, 16.955], [5.479, 2.518, 20.157], [5.051, 7.536, 12.388], [4.08, 6.176, 18.139], [4.189, 5.683, 13.858], [1.157, 4.421, 16.696], [2.724, 4.187, 18.252], [5.632, 1.366, 17.777], [9.617, 9.811, 18.776], [3.945, 1.098, 13.367], [8.756, 9.877, 14.514], [9.269, 2.998, 14.37], [6.544, 7.182, 15.371], [9.102, 5.959, 12.583], [10.273, 6.098, 16.888], [5.321, 4.25, 18.224], [1.519, 0.9, 16.366], [0.072, 3.992, 18.678]]}, "structure_after_r2SCAN": {"cell_angstrom": [10.5, 10.5, 29.0], "elements": "Si Si O O O O Si Si O Si Si Si O O Si O O O O O Si Si Si O Si Si O O Si Si O Si O O O O O Si Si O O O O O O O O O O O Si O Si O O O Si O O O Si O O O O O O O O Si Si O O O O O O O O Hf Hf O Hf Hf O O Hf O O Hf Hf O O O Hf O O O O O O O Hf O O Hf Hf Hf Hf O O Hf Hf O O O Hf Hf O O O O O O Hf O O Hf Hf O O O O Hf O O Hf O O O Hf O Hf O O O O Y O O O Y O Y O O Nb Y Y Y O O O O Nb O", "tags": "0101000101110111110101010110000011101111000110111011010110100001100110101222221122222221122112121212111111122221122122211121221212122111112211111111111111111111111111", "positions_angstrom": [[0.085, 1.847, 6.096], [1.02, 8.204, 9.173], [5.733, 1.923, 8.758], [1.546, 3.844, 10.7], [9.48, 2.924, 5.464], [9.494, 8.159, 6.035], [8.336, 3.964, 6.091], [1.06, 10.205, 11.616], [6.788, 7.422, 5.806], [3.127, 3.872, 11.055], [6.962, 1.084, 9.323], [5.807, 8.947, 12.709], [6.843, 3.628, 5.517], [2.724, 5.539, 15.868], [4.79, 6.021, 12.305], [2.326, 10.4, 12.526], [6.281, 5.421, 12.159], [6.657, 10.314, 15.868], [8.656, 5.58, 5.987], [8.385, 4.857, 15.157], [0.212, 9.227, 6.387], [0.379, 2.808, 11.183], [4.4, 2.756, 8.363], [0.546, 1.158, 11.042], [8.275, 7.118, 6.467], [8.521, 7.044, 9.611], [1.44, 9.132, 10.416], [4.267, 8.167, 5.024], [3.259, 9.254, 5.774], [3.869, 7.798, 8.143], [1.657, 8.867, 5.663], [5.261, 3.991, 5.778], [4.936, 9.648, 13.89], [8.132, 5.558, 10.191], [3.364, 2.984, 12.337], [4.216, 2.88, 5.152], [7.49, 8.038, 10.399], [6.153, 8.908, 9.968], [7.813, 5.141, 11.748], [3.787, 3.301, 9.7], [1.594, 2.156, 5.546], [10.28, 0.24, 5.9], [2.362, 7.375, 8.57], [4.935, 8.025, 9.356], [1.111, 10.019, 17.708], [8.092, 7.309, 8.088], [8.386, 1.4, 8.697], [10.358, 9.304, 12.431], [7.143, 1.406, 10.896], [3.715, 9.208, 7.345], [7.201, 2.025, 12.356], [8.35, 1.307, 13.319], [5.203, 6.975, 5.703], [7.911, 3.565, 12.232], [8.313, 3.641, 7.672], [2.887, 1.296, 15.28], [6.842, 1.083, 16.818], [0.012, 2.103, 7.697], [10.177, 7.324, 9.759], [4.516, 6.73, 7.143], [3.172, 1.799, 5.823], [5.078, 5.465, 5.078], [3.427, 1.845, 7.434], [10.211, 1.3, 18.79], [9.747, 3.214, 10.038], [3.462, 0.288, 5.267], [4.916, 3.97, 7.39], [5.657, 9.735, 11.289], [6.644, 10.04, 8.947], [9.313, 2.744, 8.565], [2.95, 6.548, 14.633], [0.502, 9.185, 8.005], [2.022, 7.378, 17.958], [4.107, 4.353, 22.01], [1.631, 2.597, 23.768], [4.44, 6.102, 23.822], [9.69, 2.595, 23.823], [1.631, 6.1, 23.769], [2.725, 9.551, 20.131], [9.248, 6.05, 18.694], [2.997, 9.599, 22.295], [6.88, 9.601, 23.767], [5.585, 7.848, 23.397], [0.333, 4.344, 23.398], [4.107, 0.85, 22.011], [1.579, 7.85, 21.81], [0.332, 7.846, 23.396], [7.861, 4.475, 18.203], [8.068, 9.477, 19.983], [0.336, 0.845, 23.398], [8.248, 9.598, 22.295], [2.762, 6.08, 20.136], [5.427, 6.29, 19.713], [9.36, 0.847, 22.01], [3.996, 2.765, 18.455], [6.83, 7.846, 21.81], [0.552, 10.215, 15.155], [1.631, 9.598, 23.768], [0.229, 6.118, 20.076], [6.881, 6.101, 23.77], [2.54, 1.451, 17.874], [5.523, 9.7, 19.79], [6.449, 4.526, 19.676], [5.873, 2.003, 13.186], [7.916, 2.197, 16.316], [1.317, 7.935, 19.74], [1.492, 4.543, 19.81], [2.996, 6.102, 22.295], [5.582, 0.848, 23.398], [4.439, 9.598, 23.822], [6.877, 2.598, 23.767], [10.313, 7.386, 12.958], [8.139, 6.61, 15.797], [9.69, 6.096, 23.82], [1.58, 4.349, 21.812], [3.367, 7.935, 15.392], [8.246, 2.596, 22.296], [8.247, 6.096, 22.295], [4.437, 2.602, 23.823], [7.725, 0.721, 18.217], [2.542, 2.611, 20.134], [1.489, 6.822, 13.882], [9.357, 4.344, 22.011], [10.059, 8.008, 18.596], [2.997, 2.601, 22.295], [6.829, 0.848, 21.811], [7.942, 2.606, 20.034], [5.582, 4.35, 23.399], [5.23, 8.723, 15.758], [6.827, 4.35, 21.812], [7.909, 6.103, 20.211], [1.58, 0.851, 21.81], [9.358, 7.847, 22.008], [6.467, 7.945, 19.382], [7.701, 7.154, 17.788], [0.237, 2.544, 16.004], [6.384, 0.89, 19.816], [0.225, 9.722, 20.129], [4.108, 7.85, 22.008], [9.69, 9.596, 23.822], [1.638, 0.633, 19.602], [9.462, 7.791, 14.683], [8.849, 2.708, 18.203], [5.187, 8.115, 17.699], [7.335, 8.886, 13.201], [0.082, 3.172, 12.72], [3.76, 5.392, 11.226], [0.666, 8.254, 16.437], [9.14, 9.533, 16.805], [5.275, 2.607, 20.018], [5.022, 7.599, 12.253], [3.889, 6.265, 17.996], [4.068, 5.819, 13.748], [0.996, 4.554, 16.526], [2.53, 4.268, 18.095], [5.481, 1.512, 17.604], [9.425, 9.908, 18.621], [3.868, 1.169, 13.274], [8.669, 9.967, 14.424], [9.16, 3.1, 14.256], [6.348, 7.277, 15.259], [8.98, 6.004, 12.52], [10.087, 6.203, 16.742], [5.128, 4.351, 18.086], [1.395, 0.975, 16.226], [-0.12, 4.095, 18.513]]}, "run_times": ["melt and quench of 2 cells with the learned potential PET-MAD, 64 runs (166 atoms): 2,129 to 5,341 s each on 4 vCPUs (AMD EPYC, Intel Xeon).", "r²SCAN relaxation, 128 runs (166 atoms): 112 to 781 s each on 16 vCPUs (AMD EPYC, Intel Xeon).", "HSE06 single point, 4 runs (166 atoms): 390 to 720 s each on 16 vCPUs (AMD EPYC, Intel Xeon)."]}